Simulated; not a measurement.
{"formula": "La2Ag3Ga", "space_group": "Imm2", "property": "relaxed structure and formation energy", "method": {"name": "r²SCAN", "program": "dft", "known_error": "On alloys and other crystals with few anions or none in our tests, it missed measured formation enthalpies by 0.05 eV per atom and volumes by 1.5% on average. Its competing phases and elements may have used any of our builds. Put on one zero, their energies agreed within 0.13 meV per atom in nine of ten, but about one magnetic run in fifty ended in another state."}, "notes": ["A learned potential took the relaxation's first steps, and DFT finished it. No distortion of lower symmetry was looked for, except any that an order of spins or orbitals brings, so the crystal may be unstable against one.", "The hull is built from a list of measured and predicted phases of these elements, in the same method. Most of those were relaxed by a learned potential and then loosely by DFT, which in a few left the potential's cell as it was.", "In our tests the cohesive energies of 22 transition metals missed by 0.4 eV per atom on average, and a compound carries its elements' errors in proportion.", "The states at the Fermi level are averaged over about 0.1 eV.", "A label such as La1 counts that element's sites, in the structure's order.", "The formation energy is relative to double hcp La, fcc Ag and α-Ga."], "structure": {"cell": {"a": 4.01, "b": 4.467, "c": 16.984}, "sites": [["La", "2a", 0, 0, 0], ["La", "2b", 0, 0.5, 0.2402], ["Ag", "2a", 0, 0, 0.4211], ["Ag", "2a", 0, 0, 0.5829], ["Ag", "2b", 0, 0.5, 0.815], ["Ga", "2b", 0, 0.5, 0.6578]], "relaxed_in": "r²SCAN", "before_relaxation": {"source": "a calculated one from the Alexandria database", "space_group": "Imm2", "cell": {"a": 4.105, "b": 4.399, "c": 17.132}, "sites": [["La", "2a", 0, 0, 0], ["La", "2b", 0, 0.5, 0.2412], ["Ag", "2a", 0, 0, 0.4209], ["Ag", "2a", 0, 0, 0.5822], ["Ag", "2b", 0, 0.5, 0.8163], ["Ga", "2b", 0, 0.5, 0.6602]]}}, "values": {"formation_energy_eV_per_atom": -0.35, "energy_above_hull_meV_per_atom": 83, "cohesive_energy_eV_per_atom": 3.57, "band_gap_eV": 0.0, "states_at_fermi_level_per_eV_per_atom": 0.66, "unenhanced_sommerfeld_coefficient_mJ_per_K2_per_mol_of_atoms": 1.56, "density_g_per_cm3": 7.33, "volume_Å3_per_atom": 25.35, "magnetic_order": "none", "dimensions_of_bonding": 3, "is_polar": true, "nearest_neighbours_Å": {"Ag–Ga": 2.57, "Ag–Ag": 2.7, "La–Ag": 3.26}, "neighbours": {"La1": "10 Ag (4 at 3.29, 4 at 3.32 and 2 at 3.85 Å), 2 Ga at 3.35 Å and 2 La at 4.01 Å", "La2": "8 Ag (4 at 3.26, 2 at 3.34 and 2 at 3.80 Å), 4 Ga at 3.31 Å and 2 La at 4.01 Å", "Ag1": "3 Ag (2 at 2.70 and 1 at 2.75 Å) and 6 La (4 at 3.29 and 2 at 3.80 Å)", "Ag2": "2 Ga at 2.57 Å, 1 Ag at 2.75 Å and 6 La (4 at 3.32 and 2 at 3.34 Å)", "Ag3": "1 Ga at 2.67 Å, 2 Ag at 2.70 Å and 6 La (4 at 3.26 and 2 at 3.85 Å)", "Ga": "3 Ag (2 at 2.57 and 1 at 2.67 Å) and 6 La (4 at 3.31 and 2 at 3.35 Å)"}, "lowest_mixture_of_other_formulas": [{"formula": "LaAg2", "space_group": "Imma", "share_of_atoms": 0.5, "formation_energy_eV_per_atom": -0.3, "structure_is_from": "the Materials Project"}, {"formula": "LaAgGa", "space_group": "Imm2", "share_of_atoms": 0.5, "formation_energy_eV_per_atom": -0.565, "structure_is_by_analogy": true}], "energy_above_that_mixture_meV_per_atom": 83}, "notes_on_the_results": {"notes": ["Another structure of this formula, one from Alexandria in space group Pmm2, lies 59 meV per atom below the crystal. That structure has a formation energy of −0.409 eV per atom and 24.3 Å³ per atom, and is listed with 6 atoms in its primitive cell. On its own mesh of k-points, that structure's gap is zero in r²SCAN.", "No lower state came from starting with parallel or opposed spins."]}, "run_times": {"relaxation_and_ground_state": ["The learned potential PET-MAD, first guess at the structure, which DFT may not use (6 atoms): 13 s on 4 vCPUs (AMD EPYC).", "r²SCAN single point, 8 runs (6 atoms): from 9 s (288 k-points, light settings) to 42 s (576 k-points) on 4 vCPUs (Intel Xeon), summing to 3.0 min.", "r²SCAN single point, 4 runs (12 atoms, 144 k-points, spin-polarised, light settings): 25 to 39 s each on 16 vCPUs (Intel Xeon), summing to 2.1 min.", "r²SCAN relaxation (6 atoms, 243 k-points, 6 steps): 22 s on 4 vCPUs (Intel Xeon).", "r²SCAN single point with band energies (6 atoms, 320 k-points, bands at 282 k-points): 25 s on 16 vCPUs (Intel Xeon).", "Together these used 55 vCPU-minutes."]}}